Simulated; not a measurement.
{"formula": "LiAgCaBr4", "space_group": "Imma", "property": "band gap", "method": {"name": "HSE06, without phonons or spin–orbit coupling, but for the values that name the coupling", "program": "dft"}, "structure": {"cell": {"a": 7.974, "b": 8.517, "c": 11.414}, "sites": [["Li", "4c", 0.25, 0.25, 0.25], ["Ag", "4e", 0, 0.25, 0.6616], ["Ca", "4a", 0, 0, 0], ["Br", "8h", 0, 0.0339, 0.2491], ["Br", "8i", 0.2443, 0.25, 0.0026]], "relaxed_in": "r²SCAN+rVV10", "starting_structure": "a calculated one from the Alexandria database"}, "values": {"band_gap_eV": 4.3, "gap_type": "direct", "valence_top_at": "Γ", "conduction_bottom_at": "Γ", "least_direct_gap_eV": 4.3, "band_gap_with_spin_orbit_eV": 4.24}, "ground_state": {"method": "r²SCAN+rVV10", "program": "dft", "energy_above_hull_meV_per_atom": 22, "band_gap_eV": 3.46, "magnetic_order": "none"}, "notes_on_the_results": {"notes": ["The gap with spin–orbit coupling is HSE06's, less the 0.06 eV that the coupling takes from the gap in r²SCAN on this structure."], "on_the_method": {"known_error": "In our tests on ten ionic halides to which it gave 4 to 6 eV, HSE06 was 1.1 to 2.6 eV narrower than the measured band gap."}}, "run_times": {"this_property": ["HSE06 single point with band energies (14 atoms, 16 k-points, bands at 3 k-points): 10 s on 16 vCPUs (AMD EPYC).", "r²SCAN single point, 2 runs (14 atoms): 5 s (3×3×3 k-mesh) and 10 s (5×5×5 k-mesh) on 4 vCPUs (AMD EPYC).", "r²SCAN single point with band energies (14 atoms, 3×3×3 k-mesh, bands at 53 k-points): 14 s on 16 vCPUs (Intel Xeon).", "r²SCAN single point with band energies (14 atoms, 3×3×3 k-mesh, bands at 5 k-points): 22 s on 4 vCPUs (Intel Xeon).", "r²SCAN+SOC single point with band energies (14 atoms, 3×3×3 k-mesh, with a search for the band edges over many further k-points): 7 s on 16 vCPUs (AMD EPYC).", "Together these used 11 vCPU-minutes.", "Of these, the runs added for a study of the band edges with spin–orbit coupling (methods run: r²SCAN, r²SCAN+SOC) used 8.1 vCPU-minutes.", "A calculation may also rest on runs that weren't added for it."]}}